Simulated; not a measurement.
{"formula": "CuZn2GaSe4", "space_group": "I-42m", "property": "point defect", "of": {"defect": "interstitial H"}, "method": {"name": "r²SCAN supercell at one k-point, searched from several starting structures in PBEsol, corrected for its size, and set against HSE06's band edges", "program": "VASP 6.6.1, with our DFT code for the band edges and the permittivity, and pydefect 0.10.1 for the correction", "known_error": "Hydrogen's levels were 0.07 eV from measured ones on average in eight semiconductors; formation energies were 0.5 eV off for Schottky and Frenkel pairs, nearly all in halides, and a like calculation of neutral oxygen vacancies was 0.8 eV off."}, "notes": ["Charges from +1 to −1 were calculated, in a supercell of 48 atoms whose images lie 10.5 Å apart. There, at one mean-value k-point, away from Γ, VASP relaxed eleven defect structures with PBEsol, and then, with r²SCAN, the best at each charge that the defect held. A relaxation stops, often at its first step in the second functional, once it is predicted to gain under 4 meV more in the first or 8 meV in the second, and that gain is counted. One that runs out of steps may have up to 50 meV left. The size correction (after Kumagai and Oba) uses a static permittivity of 10.3 to 10.5 by axis.", "H₂ is taken as no richer than at 1000 K and 1 bar, and all else is at 0 K.", "Only its likeliest places were calculated, so a lower one may have been missed. Only the nearest neighbours are listed, so longer bonds may be left out.", "The remaining notes are on the crystal's structure and ground state.", "r²SCAN puts Cu's and Ag's filled d levels too high, so such a compound's gap is typically 0.6 to 1.1 eV too narrow, and can close."], "structure": {"cell": {"a": 5.641, "c": 11.197}, "sites": [["Cu", "2a", 0, 0, 0], ["Zn", "4d", 0, 0.5, 0.25], ["Ga", "2b", 0, 0, 0.5], ["Se", "8i", 0.2492, 0.2492, 0.1226]], "relaxed_in": "r²SCAN", "starting_structure": "a calculated one from the Materials Project"}, "values": {"host_band_gap_eV": 1.8, "stable_charges": [1, -1], "transition_levels": [{"charges": "+1/-1", "above_valence_band_eV": 1.24, "below_conduction_band_eV": 0.56}], "formation_energy_with_fermi_level_at_valence_band_top_eV": {"+1": 0.95, "0": 2.34, "-1": 3.42}, "formation_energy_with_fermi_level_in_mid_gap_eV": 1.85, "growth_for_these_energies": {"favours_the_defect": "most", "chemical_potentials_from_elements_at_0_K_eV": {"H": -0.71}, "in_equilibrium_with": ["H₂ gas at 1000 K and 1 bar"]}}, "ground_state": {"method": "r²SCAN", "program": "our DFT code", "energy_above_hull_meV_per_atom": 4, "magnetic_order": "none"}, "notes_on_the_results": {"notes": ["Aligned by the mean electrostatic potential, HSE06's valence-band top lies 0.55 eV below r²SCAN's, and its conduction-band bottom 0.22 eV above r²SCAN's, whose gap is 1.04 eV with the supercell's settings. Unless it is said below, a deep level stays put while those edges move, so its depth changes by that edge's shift.", "The level (+1/−1) takes more than one electron at once (negative U), and there the charge 0 lies 0.15 eV higher.", "At a charge of +1, it has 1 Se at 1.54 Å and 1 Cu at 1.78 Å. At a charge of −1, it has 1 Ga at 1.62 Å, and one Ga atom has moved 0.7 Å towards it.", "At a charge of −1 the defect can capture a hole from the valence-band top, which frees 1.08 eV. Its luminescence isn't settled, since with the atoms held the charge of 0 didn't stay on the defect, so these numbers are only for information. The atoms then move, by 9.1 amu^½ Å in mass-weighted distance, and give 0.50 eV to phonons, so the emission peaks at 0.58 eV. Of that relaxation, 0.04 eV is the correction for the cell's size, mostly for the ions' polarisation beyond it. The motion and its forces are only those within the cell. By the forces that set off that motion, the phonons' mean energy is 4 meV, and so the Huang–Rhys factor is 133. That makes the band 0.10 eV wide at half its height in the cold, and 0.38 eV at 300 K. The two states' parabolas cross 0.17 eV up, which is the classical barrier to capture without light. Any error in HSE06's gap passes into these energies. This capture is at the level (0/−1), 1.08 eV above the valence-band top and 0.72 eV below the conduction-band bottom. That isn't among the levels above, since the state at a charge of 0 misses being stable by 0.15 eV where it comes nearest. In that state, with one unpaired electron and 63% of the atoms' spin on one Cu and one H, it has 1 Cu at 1.57 Å."]}, "run_times": {"this_property": ["Our DFT code, r²SCAN single point (8 atoms, 75 k-points): 8 s on 4 vCPUs (Intel Xeon 6975P-C).", "Our DFT code, HSE06 single point (8 atoms, 75 k-points): 33 s on 16 vCPUs (AMD EPYC).", "Our DFT code, r²SCAN single point with band energies (8 atoms, 5×5×5 k-mesh, bands at 4 k-points): 11 s on 4 vCPUs (AMD EPYC).", "Our DFT code, r²SCAN DFPT Γ-point phonons, permittivity and Born charges with their ground state (8 atoms, 147 k-points, 8×8×8 k-mesh for the density and further k-points of its own for the field's response): 67 s on 16 vCPUs (AMD EPYC).", "pydefect, finite-size charge corrections, 18 runs: 2 to 3 s each on 4 vCPUs (AMD EPYC), summing to 38 s.", "Its runs, timed or not, include those on the perfect crystal, and any on an element, but not those behind its hull of competing phases."]}}